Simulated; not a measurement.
{"formula": "BaSr3In", "space_group": "P2_1/c", "property": "Bader charges", "method": {"name": "r²SCAN, with Bader's analysis of the density", "program": "our DFT code", "known_error": "In our tests on over 100 crystals, our DFT code's and VASP's mean charges of an element differed by 0.01 e in the median, and by about 0.3 e at most, in perchlorates, where our DFT code's match a calculation with all the electrons."}, "notes": ["Sites are numbered by element in the order of the structure's list, and are given only where an element's atoms differ by 0.05 e or more.", "A Bader charge is not an oxidation state: in a salt it's usually smaller, and in an alloy it also counts how the atoms share the space.", "Our own script averages the atoms' charges, and gives any maximum of the density on a bond between two like atoms of a non-metal or metalloid to those atoms.", "Electrons between the atoms, as in an electride, count as an atom's unless the density has a maximum there."], "caution": "The crystal's structure or ground state is in some doubt; see the notes after the results.", "values": {"mean_charges_e": {"Ba": 0.97, "Sr": 0.58, "In": -2.69}, "charges_of_unlike_sites_e": {"Sr1": 0.94, "Sr2": 0.74, "Sr3": 0.04}, "mean_basin_volumes_Å3": {"Ba": 40.9, "Sr": 44.8, "In": 72.5}}, "structure": {"cell": {"a": 9.284, "b": 9.193, "c": 11.897, "beta": 102.64}, "sites": [["Ba", "4e", 0.2116, 0.0208, 0.138], ["Sr", "4e", 0.0967, 0.6406, 0.9143], ["Sr", "4e", 0.2706, 0.529, 0.2524], ["Sr", "4e", 0.4356, 0.2039, 0.4722], ["In", "4e", 0.0704, 0.2597, 0.8647]], "relaxed_in": "r²SCAN", "starting_structure": "a calculated one from the Alexandria database"}, "ground_state": {"method": "r²SCAN", "program": "our DFT code", "energy_above_hull_meV_per_atom": 42, "magnetic_order": "ferromagnetic", "kind_of_order_is_decided_in_this_method": false}, "notes_on_the_results": {"notes": ["The remaining notes are on the crystal's structure and ground state.", "The magnetic order is undecided, since a rougher run with opposed spins, which are slight within the atomic spheres, ended near or below parallel spins and wasn't followed up. DFT often gives a metal weak moments that the real one lacks, so this one's may not be real."]}, "run_times": {"this_property": ["Our DFT code, r²SCAN single point with Bader charges, with its SCF unconverged (20 atoms, 90 k-points, spin-polarised): 8.0 min on 16 vCPUs (Intel Xeon).", "Our DFT code, r²SCAN single point with Bader charges (20 atoms, 90 k-points, spin-polarised): 24 min on 16 vCPUs (Intel Xeon).", "Together these used 8.4 vCPU-hours."]}}